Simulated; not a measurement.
{"formula": "BaMgZn2Al", "space_group": "I-4m2", "property": "magnetic moments under pressure", "method": {"name": "r²SCAN, from cells of slightly less and more volume with the shape and atoms relaxed, at 0 K", "program": "dft", "known_error": "In our tests of r²SCAN on three strongly magnetic metals, the net moment's fall with pressure was within 12% of the measured one in two of them, but three times too small in YFe₂, and in 29 crystals whose d ln m/d ln V was 1 or more, another meta-GGA found no magnetic order in half, and typically differed by a factor of two in the rest."}, "caution": "The crystal's structure or ground state is in some doubt; see the notes after the results.", "structure": {"cell": {"a": 4.574, "c": 11.401}, "sites": [["Ba", "2a", 0, 0, 0], ["Mg", "2c", 0, 0.5, 0.25], ["Zn", "4e", 0, 0, 0.3819], ["Al", "2d", 0, 0.5, 0.75]], "relaxed_in": "r²SCAN", "starting_structure": "a calculated one from the Alexandria database"}, "values": {"log_moment_slope_with_log_volume": -0.37, "hydrostatic_bulk_modulus_GPa": 43.8}, "ground_state": {"method": "r²SCAN", "program": "dft", "energy_above_hull_meV_per_atom": 24, "magnetic_order": "ferromagnetic", "kind_of_order_is_decided_in_this_method": false}, "notes_on_the_results": {"notes": ["With 2% less and more volume (steps of 0.02 in ln V), and the shape and atoms relaxed, in the same magnetic order, the pressure changes by +0.92 and −0.84 GPa, which is a bulk modulus of 43.8 GPa. Each 1% of volume changes a by 0.29% and c by 0.43%.", "The integral of the spin density's size, which is 0.10 μB per atom, changes by +0.59% when squeezed and by −0.90% when stretched, so d ln m/d ln V is −0.37. The net moment changes by +0.002 and −0.003 μB per formula unit.", "The remaining notes are on the crystal's structure and ground state.", "The magnetic order is undecided, since no order with opposed spins was tried. DFT often gives a metal weak moments that the real one lacks, so this one's may not be real."]}, "run_times": {"this_property": ["r²SCAN relaxation in a fixed cell, 7 runs (5 atoms, 864 k-points, spin-polarised): from 10 s (1 step) to 22 s (3 steps) on 16 vCPUs, summing to 2.0 min."]}}